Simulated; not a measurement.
{"property": "adsorption energy", "adsorbate": "C4F8", "adsorbate_name": "octafluorocyclobutane", "adsorbate_formula": "C4F8", "surface": "bare RuAl(110)", "series": ["Adsorption of the fluorocarbons on bare RuAl(110), changing the carbon frame", "Adsorption of C4F8 on bare silicides and aluminides, changing the compound"], "definition": "The energy of the slab with one adsorbate, less those of the relaxed clean slab and the free adsorbate, so that a negative one means binding. It has no zero-point, thermal or spin–orbit term.", "method": "Plane-wave PAW DFT, with a dipole correction and Gaussian smearing of 0.2 eV, extrapolated to none. r²SCAN+rVV10 relaxed the slabs at a cutoff of 570 eV with a shifted 2×2 mesh, and their energies are single points with a Γ-centred 3×3 mesh. rev-vdW-DF2 and vdW-DF2 each relaxed the lowest structure and its references again, with no search of its own (so a looser form may be lower in it) and with the slab scaled to its own lattice, at 510 eV (570 for vdW-DF2). The free adsorbate is in a box, at Γ with 0.01 eV of smearing, relaxed from a conformer that the learned potential OrbMol chose. The DFT code's cutoffs are the middle of a smooth edge, and its single points have its search for lower electronic states. The slab's runs have no spin, though r²SCAN+rVV10 would lower the clean one's free energy at this smearing by 0.04 eV by making it magnetic, which is probably an artefact.", "slab": "The slab was cut from the bulk crystal, with 4 atomic layers. The lowest 2 are held at the bulk's places. Its cell has 32 Ru and 32 Al, and one adsorbate on one side, which is 1.00 per nm².", "search": "The learned potential PET-MAD with D3 and another learned potential proposed poses from 240 starts and 48 further moves. DFT took a few steps in 10 trials, and went on to relax 4. The search was for the whole molecule, and didn't look for its reactions, whose products may lie much lower. Starts were put in contact, so a barrier may lie between the gas and a structure here.", "known_errors": "Against 16 measured energies of NH₃ and small organic molecules on Cu, Ag, Au and Pt, r²SCAN+rVV10 failed our check. It missed them by 0.22 eV on average (31% of their mean), always binding too strongly, and changes between like cases by 0.22 eV (42%). The other methods' errors in the energies were 11% in rev-vdW-DF2, 34% in vdW-DF2 and 55% in RPBE (4 cases). None of those adsorbates had F. Against the RPA on its own structures, on Cu, Ru, Mo and TiN, r²SCAN+rVV10 bound molecules more strongly by 0.42 eV on average (44%, in 38 cases), and atoms and radicals by 0.45 eV (12%, in 17). rev-vdW-DF2 did so by 21% and 13%. In 70 random cases, two searches that were at least as thorough as this one differed by over 0.05 eV in five (by up to 1.2 eV, or about 50%), and in a sixth only one of them found a minimum with the molecule whole. So a lower structure is missed in a few per cent or more. In 25 cases, 1.3 to 2 times the area moved the energy by 0.02 eV on average (1%), and 0.19 at most. On ten metallic faces two more held layers moved CO's and O's energies by 0.06 eV on average (2%), and by 0.13 at most.", "adsorption_energy_eV": {"r²SCAN+rVV10": -0.41, "rev-vdW-DF2": -0.28, "vdW-DF2": -0.3}, "agreement": "The 3 functionals agree on the sign. They span 0.13 eV, or 32% of r²SCAN+rVV10's value.", "in_r²SCAN+rVV10": {"geometry": {"about": "A bond here is a distance within 0.4 Å of the sum of two covalent radii, or 0.3 Å with H.", "binding": "No atom of it is within bonding distance of the surface, and it has no ordinary hydrogen bond.", "pair_that_comes_nearest_to_a_bond_ang": {"adsorbate F to surface Ru": 2.98}, "height_of_its_lowest_F_over_the_outermost_Al_and_Ru_ang": 2.99, "largest_move_in_the_slab_but_for_H_ang": {"Ru": 0.02}, "shortest_distance_to_its_periodic_images_ang": 6.95}, "parts_of_the_energy_eV": {"straining_the_slab": 0.0, "straining_the_adsorbate": 0.0, "joining_the_two_in_those_shapes": -0.41}, "rVV10's_term_within_the_whole_eV": -0.31, "bader_charges_e": {"net_on_the_adsorbate's_atoms": -0.08}, "dipole_of_the_free_adsorbate_debye": 0.0, "work_function_clean_and_covered_eV": [4.82, 4.57], "d_band_centre_of_the_clean_site_from_the_fermi_level_eV": {"Ru": -0.92}, "structure": {"about": "In Å, from the slab's nearest atom, with z along the outward normal.", "cell_ang": [[11.907, 0.0, 0.0], [-5.954, 8.42, 0.0], [0.0, 0.0, 27.0]], "adsorbate": ["F -2.48 1.33 5.94", "C -2.23 0.23 5.24", "F -3.08 -0.75 5.58", "C -0.74 -0.27 5.24", "F 0.11 0.70 5.58", "F -0.49 -1.38 5.93", "C -0.83 -0.44 3.68", "F -1.06 -1.72 3.34", "F 0.19 0.05 2.98", "C -2.15 0.41 3.68", "F -1.92 1.68 3.35", "F -3.17 -0.08 2.98"], "nearest_atoms_of_the_slab": ["Ru 0.00 0.00 0.00", "Ru -3.00 0.00 0.00", "Al -1.50 -2.10 -0.03", "Al -1.50 2.10 -0.02", "Al -4.48 -2.11 -0.02", "Al 1.48 2.11 -0.02", "Al 1.48 -2.11 -0.02", "Al -4.48 2.11 -0.02", "Ru 2.97 0.00 -0.02", "Ru -5.97 0.00 -0.02"]}}, "as_the_other_functionals_relaxed_it": {"rev-vdW-DF2": {"lattice_longer_by_percent": 0.5, "distance_from_its_F_to_Ru_ang": 3.24}, "vdW-DF2": {"lattice_longer_by_percent": 2.7, "distance_from_its_F_to_Ru_ang": 3.35}}, "orbital_levels_from_the_vacuum_eV": {"about": "An empty level within 1.2 eV of the vacuum is left out.", "r²SCAN+rVV10": {"free_adsorbate": {"highest_filled": -8.22, "lowest_empty": -1.9}}}, "runs_below": "They are those on the slab with its adsorbate, and any that ran out of memory. The references' had like inputs, and are left out with their warnings. The first steps were stopped after six on purpose, which the DFT code can call a failure.", "run_times": ["relaxations with a learned potential, and not DFT (76 atoms): 22 s on one shared H100.", "search for poses with the learned potential PET-MAD-S 1.6.0 and D3 (76 atoms): 863 s on 16 vCPUs (AMD EPYC).", "r²SCAN+rVV10 first steps from several poses in the DFT code, 3 runs (76 atoms): 327 to 838 s each on 8 vCPUs (AMD EPYC, Intel Xeon).", "r²SCAN+rVV10 relaxation, 3 runs (76 atoms): 50 to 527 s each on 8 vCPUs (AMD EPYC, Intel Xeon).", "r²SCAN+rVV10 single point, 3 runs (76 atoms): 333 to 1,130 s each on 8 vCPUs (AMD EPYC, Intel Xeon).", "rev-vdW-DF2 relaxation (76 atoms): 364 s on 8 vCPUs (Intel Xeon).", "rev-vdW-DF2 single point (76 atoms): 105 s on 8 vCPUs (AMD EPYC).", "vdW-DF2 relaxation (76 atoms): 995 s on 8 vCPUs (Intel Xeon).", "vdW-DF2 single point (76 atoms): 102 s on 8 vCPUs (AMD EPYC)."]}